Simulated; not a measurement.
{"film": "Ir", "face": "Ir(211)", "precursor": "Ir(acac)(CO)2", "co_reactants": ["H2"], "abbreviations": {"Hacac": "acetylacetone (enol), C5H8O2", "acac": "acetylacetonate, C5H7O2"}, "about": "A calculated cycle of thermal atomic layer deposition (ALD), in growth on one face of the film itself, so it says nothing of nucleation on another material. Its values are calculated, and use a measurement only where they say so. The precursor and the process may never have been tried, and volatility wasn't calculated. * marks an adsorbed species, (g) a gas and (s) a solid. Formulas show which atoms are joined, and no multiple bonds.", "caveat": "In rev-vdW-DF2's tests of this slab with Cl, CO and an adatom, a finer k-mesh than the energies' moved an energy of adsorption by up to 0.008 eV (0.4%), a wider cell (where the site was the same) by 0.009 eV (0.5%), and more held layers by 0.02 eV (1.2%), where the percentages are of those energies' mean size.", "series": ["Thermal ALD on Ir(211) with H2, in which the metal's precursor changes", "Thermal ALD on Ir(211) from Ir(acac)(CO)2, in which the co-reactant changes", "Thermal ALD from Ir(acac)(CO)2 and H2, in which the film or its face changes"], "conditions": "Ir(acac)(CO)2 at 10 Pa for 2 s, then H2 at 100 Pa for 10 s, each followed by 5 s in vacuum.", "method": {"slab": "The slab was cut from the crystal at rev-vdW-DF2's lattice (a = 3.859 Å), and is 8.5 Å thick, with its lowest 50% of atoms held. It has (111) terraces three atoms wide, between (100) steps.", "dft": "Plane-wave PAW DFT in our DFT code. Each adsorbed fragment and each step was calculated alone on a slab about 11 to 14 Å wide. Learned potentials proposed poses and paths, and rev-vdW-DF2 gave the structures and the adsorbates' harmonic vibrations. r²SCAN+rVV10, optB88-vdW and RPBE are single points on those. optB88-vdW is close kin to rev-vdW-DF2, so their agreement shows little. RPBE has no dispersion, and can leave a molecule unbound on those structures, which acts as a false barrier to its landing, so its kinetics means little for bulky precursors.", "network": "The steps were listed by rule: the loss of each ligand, the scissions of small fragments, chosen transfers of H and of ligands, and the ways to volatile products. A step outside that list may be faster. A metal complex or silane that any of our cycles doses is taken only in the pose in which it lands, even where a step makes it on the face. Some have a form that is lower by 0.2 to about 2 eV, so such a step can be far too slow. A larger ligand breaks down only by the one or two routes that a rough search with the learned potential PET-MAD found easiest, and takes H in one order. That choice matters: for one Ru precursor, adding other cycles' carbon fragments cut the growth 7 to 600 times, and the precursor's own deposition thousands of times.", "rates": "Harmonic transition-state theory, on the adsorbates' own modes less a saddle's lowest, with those under 50 cm⁻¹ raised to that, and ideal gases with their full entropy. There's no tunnelling, and equivalent paths count once. Diffusion and a molecule's landing in its adsorbed state are assumed to have no barrier. An atom joins or leaves a solid, with no barrier, as a bare adatom. On a flat face a lone one usually lies well above the solid, so the last ligand may leave more easily at a real step or island. A metal atom can also do so with one of the face's O, as at a kink, and in a further run with one halogen. Either can give etching, which may or may not be real. Where DFT's layers of a compound film's own elements, or of Al or Zn, gather into islands, atoms also pass straight between those and the solids, which can speed etching as well as growth, though a step's values are a lone adatom's. Other atoms first have to leave theirs.", "simulation": "Our own mean-field rate equations, with 15 sites a nm² and nothing fitted to measurements, ran from the clean face for up to 100 cycles. Residues can go on building up for thousands, so even a growth that isn't marked as still changing may later fall, or stop. By-products never return, one with a metal, Si or B but no C or H leaves no faster than its vapour pressure in that functional allows (where it isn't also a reactant, and the calculated solids and 100 Pa of O2 can make it up; RPBE's is often many powers of ten above the others', and can give false etching), and the face keeps its structure. In a cycle, residues stay on top and block the face, and a solid that their chemical potentials favour is only noted. The precursor was also run by itself, on the steps that all its cycles on this face share, and once more with its metal's carbides, nitrides, oxides and phosphides free to grow and one atomic layer of the film within reach. Any carbon of its own can also become graphite, with no barrier, in a third such run, and in no other. In those three its own O, and its N except on a nitride, are crowded as its other fragments are. No other solid has a surface of its own, so the model can miss the growth of an oxide that ends a real window. The cycles ended sooner only where they repeated exactly, or were very slow to integrate. Any others are marked as still changing if their deposit varied by over 5% plus 0.005 atoms a nm² in the last 30, unless they swing. A swing's mean can depend on the time steps. Bare foreign adatoms that are under 1e-20 a site name no solid, unless the face also holds islands of them, or bare carbon chains.", "crowding": "A fragment's binding weakens as in DFT's layers of it, or of one with the same two or more atoms other than H, and steeply beyond the densest, which a small cell can make too sharp for a large ligand. Any other, and NH3, is raised by the layer's spreading pressure times its van der Waals footprint, and if it's volatile by at most its binding. Any attraction in DFT's layers is left out, unless single atoms gather into islands. A gas with a calculated vapour pressure counts as volatile above 1e-4 Pa, a sharp switch that can itself start or stop the growth. Only this cycle's own layers lend their curves, so another cycle on this face may crowd the same fragment differently. A molecule that may lie on top of the layer takes almost no room, so one that evaporates slowly can pile up past a layer. A metal complex's saddle is raised as its reactants are, and any other by the mean of its two sides. There are no hydrogen bonds between unlike species, so NH3 and H2O are hindered too much. In 5678 of our rev-vdW-DF2 calculations of a fragment or a saddle in a layer of another, made after this rule was chosen, the mean rise was 0.52 eV, and 0.80 eV by this rule, whose mean error was 0.50 eV (77% of the rises' mean size). 40% of those layers were of O, CO, Cl or F, and 75% on pure metals. A full layer can jam, since a step's products need their whole size in it, which can give a false lack of growth. Growth can be very sensitive to those sizes: making one residue 7% smaller cut one cycle's a hundredfold, and giving fragments that differ only in H their own sizes, in place of one, moved some onsets by over 200 K, in several functionals alike. The model also assumes that H crowds only H, that bare metal atoms crowd only each other, that a co-reactant's own O, N, halogen, Si, B, Al or Zn species crowd only each other (but for O beside a halide or oxide precursor), and that all the rest crowd each other. In DFT's layers those groups do crowd each other. The assumption stands in for a real layer's defects and for reactions on top of it, so the groups' amounts can add up to more than a real face holds. One further run has a single group. Where a layer was calculated in two cells, and its lone fragment binds more strongly in the wider one than in the narrower, that gain is left out, as is any smaller repulsion."}, "checks_against_measurements": ["This model missed our pass mark against published processes (70% of each outcome right, and temperatures within 50 K, better than guessing their median and 75% in order). So did an earlier version, whose cases guided its changes. It ran at its own doses, on flat faces, and is fitted to no case, but wasn't built blind to any. Growth counted, self-limited or not, at any temperature that the paper tried, unless one foreign solid stayed favoured. The figures are rev-vdW-DF2's. Its new cases are too few for a pass. Of 6 processes that grew the metal, it grew it in 3, but all of those are just old cases with one more dose. In 6 that grew an oxide or a nitride, it grew no metal, but nothing else either. For 7 precursors, its temperatures of decomposition were a mean 219 K from the published ones (42% of the absolute temperature; +162 K with its sign), or 120 K (23%; +40 K) if their carbon can become graphite, against 85 K for guessing their median. Many of the published ones are only upper bounds, and one is disputed. On the old cases, which are no test of the changes, it grew the metal in 19 of the 24 that did (RPBE in 4, and rev-vdW-DF2 in 2 if every adsorbate crowds every other), and wrongly in 3 of the 11 that didn't. It was off by 78 K (16%; +58 K) in 18 lowest reported temperatures of growth, against 47 K for guessing, and by 267 K (50%; +255 K) in 8 of decomposition, or 126 K (24%; +37 K) with graphite, against 86 K. Temperatures outside 50 to 650 °C count as those ends, and without graphite 9 of the 15 precursors didn't decompose below 650 °C. Most of the processes that grew the metal burn the ligands of Ru, Rh or Ir, and none confirms the model's growth from a chloride, or of a silicide or an aluminide.", "Against the tabulated enthalpies of 26 whole reactions of 12 precursors (halides, carbonyls and RuO₄), for each molecule of precursor, the mean absolute error was 1.57 eV (47% of the mean size) in rev-vdW-DF2, 1.59 (47%) in r²SCAN+rVV10, 1.94 (57%) in optB88-vdW and 1.76 (52%) in RPBE. Every one was too far uphill in every method, so the methods' spread doesn't show this error. VASP repeated three of them in all but RPBE, and was a further 0.05 to 0.36 eV uphill (2% to 13% of the error). In rev-vdW-DF2, 93 differences between them of over 0.3 eV (5.1 on average) were 15% off, and 95% had the right sign. So rev-vdW-DF2 missed our pass mark (0.5 eV and 15%). For 3 that burn two precursors' ligands, the mean absolute error was 5.53 eV (8.9% of the mean size) in rev-vdW-DF2, 4.46 (7.1%) in r²SCAN+rVV10, 5.67 (9.1%) in optB88-vdW and 4.88 (7.8%) in RPBE. So rev-vdW-DF2 missed our pass mark (the same).", "Against 15 barriers of small molecules on Ru, Rh, Ir and NiAl, derived from measurements (three are those of functionals that match molecular beams, one of them RPBE), the mean absolute error was 0.41 eV (46% of the mean size) in rev-vdW-DF2, 0.50 (55%) in r²SCAN+rVV10, 0.35 (39%) in optB88-vdW and 0.16 (18%) in RPBE. On average rev-vdW-DF2 put the 7 from the gas 0.56 eV (77%) too low, the 5 splittings on the surface 0.29 eV (31%) too low and the 3 recombinations 0.28 eV (22%) too high. In rev-vdW-DF2, 29 differences between them of over 0.2 eV (0.87 on average) were 58% off, and 86% had the right sign. So rev-vdW-DF2 missed our pass mark (0.2 eV and 25%, with differences under 50% off and 85% right in sign). RPBE met it. Trends between faces are barely tested. No measured case had a halogen, a precursor or a large ligand, or was on Mo or a silicide.", "Against 9 binding energies of H, O and small molecules on Ru, Rh and Ir, derived from measurements, the mean absolute error was 0.33 eV (29% of the mean size) in rev-vdW-DF2, 0.49 (43%) in r²SCAN+rVV10, 0.33 (29%) in optB88-vdW and 0.29 (25%) in RPBE. In rev-vdW-DF2, all of them were too strong. RPBE's error is mostly that of NH₃ and two alkanes, which it binds too weakly or not at all. In rev-vdW-DF2, 7 differences between them of over 0.2 eV (0.61 on average) were 25% off, and 100% had the right sign. So rev-vdW-DF2 missed our pass mark (0.2 eV and 25%, with differences under 50% off and 85% right in sign). Trends between faces are barely tested. No measured case had a halogen, a precursor or a large ligand, or was on Mo or a compound."], "this_network": {"fragments": 60, "steps": {"with a saddle": 86, "with no saddle on their lowest proposed path": 2}, "layers": 11}, "how_steps_are_given": "Each functional's list is the reaction energy and the barrier (electronic, in eV), and log10 of the rate constant per second at 200, 300 and 400 °C. All are for the bare face, and count from reactants that lie apart, so crowding changes them. A rate is the constant times each reactant's coverage, and a landing's is for one site at its dose's pressure. The bonds and the prefactor are rev-vdW-DF2's, and the prefactor goes with the electronic barrier at 300 °C. The lists of fastest steps rank only scissions, chosen transfers and desorption, and not additions or most other reverse steps, which may be faster.", "cycle": {"simulation": "rev-vdW-DF2's at 300 °C", "outcome": "self-limited growth", "its last cycle's balance for each Ir atom, to two figures, without traces but with side reactions, which an endless supply of gas can make huge": "Ir(acac)(CO)2(g) + 1.1 H2(g) → Ir(s) + 0.1 CH3CHO(g) + 0.21 CH2CO(g) + 0.53 C2H4(g) + 0.06 C2H2(g) + 3.7 CO(g) + 1.5 CH4(g)", "route": "One closed route along that cycle's net flows, for one unit of Ir. Others run beside it, so its net reaction needn't be the balance.", "net": {"reaction": "Ir(acac)(CO)2(g) + 5/2 H2(g) → Ir(s) + 4 CO(g) + 3 CH4(g)", "electronic energy, and free energy at 200, 300 and 400 °C with each gas at 1 bar, in eV": {"rev-vdW-DF2": [1.27, -1.39, -1.94, -2.48], "r²SCAN+rVV10": [1.28, -1.38, -1.93, -2.47], "optB88-vdW": [1.21, -1.44, -2.0, -2.54], "RPBE": [0.5, -2.16, -2.71, -3.25]}, "agreement": "The functionals agree on the sign at 300 °C, where they differ by up to 0.78 eV, or 36% of its mean size.", "by_other_methods": {"about": "Enthalpy at 298 K, partly from measurement. The gases and the solid's free atoms are in each method, in Gaussians, with rev-vdW-DF2's vibrations. The atoms condense by their elements' measured enthalpies of sublimation (CRC Handbook, 2000), and a compound forms from its elements in rev-vdW-DF2. It has no spin–orbit coupling, whose lowering of a heavy atom would put deposition further downhill. No rate or simulation uses it. Against the tabulated enthalpies of 12 reductions of gaseous halides and oxides by H₂, the mean absolute error was 0.46 eV (20% of the mean size) in ωB97M-V, 0.55 (23%) in ωB97M(2) and 0.35 (15%) in CCSD(T). So ωB97M-V missed our pass mark (0.5 eV and 15%). On the 26 reactions by which the slabs' methods were checked, the mean absolute error was 0.72 eV (21% of the mean size) in ωB97M-V, 0.85 (25%) in ωB97M(2) and 0.32 (9.4%) in CCSD(T). On the 3 that burn ligands, the mean absolute error was 1.68 eV (2.7% of the mean size) in ωB97M-V, 1.68 (2.7%) in ωB97M(2) and 0.32 (2.1%) in CCSD(T) (on the 1 that gave a value). No scored case had Rh or Ir.", "enthalpy_at_25_°C_eV": {"CCSD(T)": 0.03, "ωB97M-V": -0.17, "ωB97M(2)": 0.53}}}, "doses": [{"dose": "Ir(acac)(CO)2", "sum": "Ir(acac)(CO)2(g) → Ir(s) + 4 CO(g) + 7/2 H2(g) + 3/2 C2*", "steps": [{"step": "Ir(acac)(CO)2(g) → Ir(acac)(CO)2*", "rev-vdW-DF2": [-4.36, 0.0, 3.6, 3.6, 3.6], "r²SCAN+rVV10": [-5.1, 0.0, 3.6, 3.6, 3.6], "optB88-vdW": [-4.24, 0.0, 3.6, 3.6, 3.6], "RPBE": [-1.97, 0.0, 3.6, 3.6, 3.6]}, {"step": "Ir(acac)(CO)2* → Ir(CO)2* + acac*", "rev-vdW-DF2": [-0.71, 0.06, 12.4, 12.5, 12.5], "r²SCAN+rVV10": [-0.69, 0.1, 11.9, 12.1, 12.2], "optB88-vdW": [-0.63, 0.04, 12.6, 12.7, 12.7], "RPBE": [-1.01, 0.0, 13.0, 13.1, 13.1], "bonds_at_the_saddle": "Ir–O 2.85 Å", "log10_prefactor": 13.0}, {"step": "acac* → CH3C(CH)O* + CH3CO*", "rev-vdW-DF2": [-0.55, 0.65, 6.5, 7.7, 8.5], "r²SCAN+rVV10": [-0.6, 0.68, 6.2, 7.4, 8.3], "optB88-vdW": [-0.56, 0.64, 6.7, 7.8, 8.6], "RPBE": [-0.72, 0.66, 6.5, 7.6, 8.5], "bonds_at_the_saddle": "C–C 2.10 Å", "log10_prefactor": 13.4}, {"step": "CH3C(CH)O* → CH3CO* + CH*", "rev-vdW-DF2": [-0.5, 1.0, 2.5, 4.3, 5.5], "r²SCAN+rVV10": [-0.59, 1.05, 2.0, 3.9, 5.2], "optB88-vdW": [-0.44, 1.09, 1.6, 3.5, 4.9], "RPBE": [-0.51, 1.11, 1.4, 3.4, 4.7], "bonds_at_the_saddle": "C–C 1.78 Å", "log10_prefactor": 13.1}, {"step": "Ir(CO)2* → Ir(CO)* + CO*", "rev-vdW-DF2": [-0.34, 0.08, 12.1, 12.2, 12.3], "r²SCAN+rVV10": [-0.41, 0.05, 12.3, 12.4, 12.5], "optB88-vdW": [-0.35, 0.06, 12.2, 12.3, 12.4], "RPBE": [-0.48, 0.05, 12.4, 12.5, 12.5], "bonds_at_the_saddle": "Ir–C 2.37 Å", "log10_prefactor": 12.9}, {"step": "CH3CO* → CH2CO* + H*", "times": "2", "rev-vdW-DF2": [0.04, 1.0, 3.5, 5.1, 6.2], "r²SCAN+rVV10": [0.0, 0.93, 4.3, 5.7, 6.8], "optB88-vdW": [0.1, 1.11, 2.3, 4.1, 5.4], "RPBE": [0.13, 1.13, 2.2, 4.0, 5.3], "bonds_at_the_saddle": "C–H 1.49 Å", "log10_prefactor": 13.9}, {"step": "CH2CO* → CO* + CH2*", "times": "2", "rev-vdW-DF2": [-1.27, 0.03, 12.3, 12.3, 12.3], "r²SCAN+rVV10": [-1.44, 0.0, 12.6, 12.6, 12.6], "optB88-vdW": [-1.28, 0.05, 12.1, 12.2, 12.2], "RPBE": [-1.38, 0.02, 12.4, 12.4, 12.4], "bonds_at_the_saddle": "C–C 1.54 Å", "log10_prefactor": 12.6}, {"step": "Ir(CO)* → Ir* + CO*", "rev-vdW-DF2": [-0.03, 0.45, 8.0, 8.8, 9.3], "r²SCAN+rVV10": [-0.07, 0.46, 7.9, 8.7, 9.3], "optB88-vdW": [-0.03, 0.46, 7.8, 8.6, 9.2], "RPBE": [-0.01, 0.52, 7.1, 8.1, 8.8], "bonds_at_the_saddle": "Ir–C 2.41 Å", "log10_prefactor": 12.7}, {"step": "CO* → CO(g)", "times": "4", "rev-vdW-DF2": [2.45, 2.45, -9.7, -5.3, -2.3], "r²SCAN+rVV10": [2.71, 2.71, -12.5, -7.6, -4.2], "optB88-vdW": [2.4, 2.4, -9.1, -4.8, -1.9], "RPBE": [2.14, 2.14, -6.4, -2.6, 0.1], "log10_prefactor": 16.2}, {"step": "CH2* → CH* + H*", "times": "2", "rev-vdW-DF2": [-0.4, 0.49, 8.3, 9.0, 9.6], "r²SCAN+rVV10": [-0.51, 0.47, 8.5, 9.3, 9.8], "optB88-vdW": [-0.3, 0.57, 7.5, 8.4, 9.0], "RPBE": [-0.27, 0.56, 7.5, 8.4, 9.1], "bonds_at_the_saddle": "C–H 1.22 Å", "log10_prefactor": 13.4}, {"step": "CH* → C* + H*", "times": "3/2", "rev-vdW-DF2": [0.05, 0.94, 4.4, 6.0, 7.1], "r²SCAN+rVV10": [-0.08, 0.89, 4.9, 6.4, 7.4], "optB88-vdW": [0.09, 0.99, 3.9, 5.5, 6.7], "RPBE": [0.12, 0.99, 3.9, 5.5, 6.7], "bonds_at_the_saddle": "C–H 1.51 Å", "log10_prefactor": 14.2}, {"step": "CH* + C* → CHC*", "times": "3/2", "rev-vdW-DF2": [-0.23, 1.12, 1.4, 3.5, 4.9], "r²SCAN+rVV10": [-0.16, 1.18, 0.8, 3.0, 4.5], "optB88-vdW": [-0.19, 1.12, 1.4, 3.4, 4.9], "RPBE": [-0.15, 1.17, 0.9, 3.0, 4.5], "bonds_at_the_saddle": "C–C 2.28 Å", "log10_prefactor": 13.3}, {"step": "CHC* → C2* + H*", "times": "3/2", "rev-vdW-DF2": [0.2, 1.07, 3.0, 4.9, 6.1], "r²SCAN+rVV10": [0.09, 1.04, 3.3, 5.1, 6.3], "optB88-vdW": [0.26, 1.13, 2.4, 4.3, 5.7], "RPBE": [0.26, 1.14, 2.4, 4.3, 5.6], "bonds_at_the_saddle": "C–H 1.53 Å", "log10_prefactor": 14.3}, {"step": "2 H* → H2*, with no saddle by assumption", "times": "7/2", "note": "Many starts of H2* fell apart as they relaxed on the learned potential PET-MAD, so the simulation lets it split and rejoin with no saddle, beside any path that has one. DFT didn't test that.", "reaction_energy_eV": {"rev-vdW-DF2": 1.48, "r²SCAN+rVV10": 1.76, "optB88-vdW": 1.35, "RPBE": 1.31}}, {"step": "H2* → H2(g)", "times": "7/2", "rev-vdW-DF2": [0.06, 0.06, 11.6, 11.6, 11.5], "r²SCAN+rVV10": [0.07, 0.07, 11.5, 11.5, 11.4], "optB88-vdW": [0.07, 0.07, 11.4, 11.4, 11.4], "RPBE": [-0.02, 0.0, 12.4, 12.2, 12.1], "log10_prefactor": 12.1}, {"step": "Ir* → Ir(s)", "reaction_energy_eV": {"rev-vdW-DF2": -0.52, "r²SCAN+rVV10": -0.51, "optB88-vdW": -0.49, "RPBE": -0.47}}]}, {"dose": "H2", "sum": "6 H2(g) + 3/2 C2* → 3 CH4(g)", "steps": [{"step": "H2(g) → H2*", "times": "6", "rev-vdW-DF2": [-0.06, 0.0, 5.8, 5.7, 5.7], "r²SCAN+rVV10": [-0.07, 0.0, 5.8, 5.7, 5.7], "optB88-vdW": [-0.07, 0.0, 5.8, 5.7, 5.7], "RPBE": [0.02, 0.02, 5.8, 5.7, 5.7]}, {"step": "H2* → 2 H*, with no saddle by assumption", "times": "6", "note": "Many starts of H2* fell apart as they relaxed on the learned potential PET-MAD, so the simulation lets it split and rejoin with no saddle, beside any path that has one. DFT didn't test that.", "reaction_energy_eV": {"rev-vdW-DF2": -1.48, "r²SCAN+rVV10": -1.76, "optB88-vdW": -1.35, "RPBE": -1.31}}, {"step": "C2* + H* → CHC*", "times": "3/2", "rev-vdW-DF2": [-0.2, 0.87, 3.8, 5.4, 6.6], "r²SCAN+rVV10": [-0.09, 0.95, 2.9, 4.7, 6.0], "optB88-vdW": [-0.26, 0.87, 3.8, 5.4, 6.6], "RPBE": [-0.26, 0.87, 3.8, 5.4, 6.6], "bonds_at_the_saddle": "C–H 1.53 Å", "log10_prefactor": 13.1}, {"step": "CHC* + H* → C2H2*", "times": "3/2", "rev-vdW-DF2": [0.36, 0.86, 3.9, 5.5, 6.6], "r²SCAN+rVV10": [0.43, 0.92, 3.3, 5.0, 6.2], "optB88-vdW": [0.29, 0.86, 3.9, 5.5, 6.6], "RPBE": [0.38, 0.87, 3.8, 5.4, 6.6], "bonds_at_the_saddle": "C–H 1.50 Å", "log10_prefactor": 13.1}, {"step": "C2H2* → 2 CH*", "times": "3/2", "rev-vdW-DF2": [-0.18, 1.13, 1.9, 3.9, 5.3], "r²SCAN+rVV10": [-0.19, 1.16, 1.6, 3.7, 5.1], "optB88-vdW": [-0.19, 1.16, 1.6, 3.6, 5.1], "RPBE": [-0.35, 1.09, 2.3, 4.3, 5.6], "bonds_at_the_saddle": "C–C 2.00 Å", "log10_prefactor": 13.9}, {"step": "CH* + H* → CH2*", "times": "3", "rev-vdW-DF2": [0.4, 0.89, 3.4, 5.1, 6.3], "r²SCAN+rVV10": [0.51, 0.98, 2.4, 4.3, 5.6], "optB88-vdW": [0.3, 0.86, 3.6, 5.3, 6.5], "RPBE": [0.27, 0.84, 3.9, 5.5, 6.7], "bonds_at_the_saddle": "C–H 1.22 Å", "log10_prefactor": 12.9}, {"step": "CH2* + H* → CH3*", "times": "3", "rev-vdW-DF2": [0.44, 0.6, 6.7, 7.8, 8.7], "r²SCAN+rVV10": [0.48, 0.63, 6.3, 7.6, 8.4], "optB88-vdW": [0.43, 0.6, 6.6, 7.8, 8.6], "RPBE": [0.4, 0.57, 6.9, 8.1, 8.8], "bonds_at_the_saddle": "C–H 1.57 Å", "log10_prefactor": 13.1}, {"step": "CH3* + H* → CH4*", "times": "3", "rev-vdW-DF2": [0.8, 1.03, 2.4, 4.4, 5.9], "r²SCAN+rVV10": [0.94, 1.16, 1.0, 3.3, 4.9], "optB88-vdW": [0.68, 0.98, 2.9, 4.8, 6.2], "RPBE": [0.62, 0.93, 3.4, 5.3, 6.6], "bonds_at_the_saddle": "C–H 1.43 Å", "log10_prefactor": 13.5}, {"step": "CH4* → CH4(g)", "times": "3", "rev-vdW-DF2": [0.22, 0.22, 11.6, 11.9, 12.0], "r²SCAN+rVV10": [0.36, 0.36, 10.1, 10.6, 11.0], "optB88-vdW": [0.22, 0.22, 11.6, 11.9, 12.0], "RPBE": [-0.17, 0.0, 13.0, 13.1, 13.1], "log10_prefactor": 13.8}]}]}, "competing_reactions": {"fastest_steps_of_each_reactant_and_ligand": {"Ir(acac)(CO)2*": [{"step": "Ir(acac)(CO)2* → Ir(acac)(CO)* + CO*", "rev-vdW-DF2": [-0.58, 0.02, 12.5, 12.6, 12.6], "r²SCAN+rVV10": [-0.63, 0.0, 12.7, 12.7, 12.7], "optB88-vdW": [-0.56, 0.01, 12.7, 12.7, 12.7], "RPBE": [-0.76, 0.0, 12.9, 12.9, 12.9], "bonds_at_the_saddle": "Ir–C 2.34 Å", "log10_prefactor": 12.7}, {"step": "Ir(acac)(CO)2* → Ir(CO)2* + acac*", "values": "as above"}, {"step": "Ir(acac)(CO)2* → Ir(CH3C(O)CC(CH3)O)(CO)2* + H*", "rev-vdW-DF2": [-0.46, 1.04, 4.2, 5.9, 7.1], "r²SCAN+rVV10": [-0.48, 1.1, 3.5, 5.3, 6.6], "optB88-vdW": [-0.38, 1.12, 3.3, 5.2, 6.5], "RPBE": [-0.58, 0.93, 5.3, 6.8, 7.9], "bonds_at_the_saddle": "C–H 1.52 Å", "log10_prefactor": 15.0}, {"step": "Ir(acac)(CO)2* → Ir(acac)(CO)2(g)", "rev-vdW-DF2": [4.36, 4.36, -28.1, -20.1, -14.4], "r²SCAN+rVV10": [5.1, 5.1, -36.0, -26.6, -20.0], "optB88-vdW": [4.24, 4.24, -26.9, -19.1, -13.6], "RPBE": [1.97, 1.97, -2.7, 0.9, 3.4], "log10_prefactor": 18.3}], "H2*": [{"step": "H2* → H2(g)", "values": "as above"}, {"step": "H2* → 2 H*", "rev-vdW-DF2": [-1.48, 0.1, 10.3, 10.5, 10.6], "r²SCAN+rVV10": [-1.76, 0.04, 11.0, 11.0, 11.1], "optB88-vdW": [-1.35, 0.12, 10.1, 10.3, 10.5], "RPBE": [-1.31, 0.23, 9.0, 9.4, 9.6], "bonds_at_the_saddle": "H–H 0.77 Å", "log10_prefactor": 11.4}], "acac*": [{"step": "acac* → CH3C(O)CC(CH3)O* + H*", "rev-vdW-DF2": [-0.38, 0.55, 8.3, 9.2, 9.8], "r²SCAN+rVV10": [-0.44, 0.57, 8.1, 9.0, 9.7], "optB88-vdW": [-0.37, 0.57, 8.2, 9.1, 9.7], "RPBE": [-0.48, 0.51, 8.8, 9.6, 10.1], "bonds_at_the_saddle": "C–H 1.49 Å", "log10_prefactor": 14.1}, {"step": "acac* → CH3C(CH)O* + CH3CO*", "values": "as above"}], "CO*": [{"step": "CO* → CO(g)", "values": "as above"}, {"step": "CO* → C* + O*", "rev-vdW-DF2": [0.77, 2.07, -9.9, -6.1, -3.5], "r²SCAN+rVV10": [0.7, 2.1, -10.2, -6.4, -3.7], "optB88-vdW": [0.83, 2.17, -11.0, -7.0, -4.3], "RPBE": [1.08, 2.54, -14.8, -10.2, -7.0], "bonds_at_the_saddle": "C–O 1.97 Å", "log10_prefactor": 12.1}]}, "the_precursor_alone": {"about": "One dose and purge of the precursor on the clean face at 400 °C, in rev-vdW-DF2's simulation.", "gases_given_off_less_taken_up_per_nm2": {"CO(g)": 16, "H2(g)": 14, "Ir(acac)(CO)2(g)": -4.5, "CH2CO(g)": 1.8, "C2H2(g)": 0.34, "CH3CHO(g)": 0.13}, "left_on_each_nm2": {"C2*": 5.5}, "one_of_its_routes": "Ir(acac)(CO)2(g) → Ir(s) + 2 CH2CO(g) + 2 CO(g) + 3/2 H2(g) + 1/2 C2*", "steps": [{"step": "Ir(acac)(CO)2(g) → Ir(acac)(CO)2*", "values": "as above"}, {"step": "Ir(acac)(CO)2* → Ir(CO)2* + acac*", "values": "as above"}, {"step": "acac* → CH3C(CH)O* + CH3CO*", "values": "as above"}, {"step": "CH3C(CH)O* → CH3CO* + CH*", "values": "as above"}, {"step": "Ir(CO)2* → Ir(CO)* + CO*", "values": "as above"}, {"step": "CH3CO* → CH2CO* + H*", "times": "2", "values": "as above"}, {"step": "CH2CO* → CH2CO(g)", "times": "2", "rev-vdW-DF2": [2.22, 2.22, -6.1, -2.2, 0.6], "r²SCAN+rVV10": [2.44, 2.44, -8.5, -4.1, -1.1], "optB88-vdW": [2.17, 2.17, -5.6, -1.8, 0.9], "RPBE": [1.55, 1.55, 1.0, 3.7, 5.6], "log10_prefactor": 17.3}, {"step": "Ir(CO)* → Ir* + CO*", "values": "as above"}, {"step": "CO* → CO(g)", "times": "2", "values": "as above"}, {"step": "CH* → C* + H*", "times": "1/2", "values": "as above"}, {"step": "CH* + C* → CHC*", "times": "1/2", "values": "as above"}, {"step": "CHC* → C2* + H*", "times": "1/2", "values": "as above"}, {"step": "2 H* → H2*, with no saddle by assumption", "times": "3/2", "values": "as above"}, {"step": "H2* → H2(g)", "times": "3/2", "values": "as above"}, {"step": "Ir* → Ir(s)", "values": "as above"}]}, "by_thermodynamics": {"about": "Each reactant's most favourable overall reaction by itself or with the film, whatever its rate, among the calculated solids and this network's gases, by rev-vdW-DF2's free energy at 300 °C.", "Ir(acac)(CO)2": {"reaction": "Ir(acac)(CO)2(g) → Ir(s) + 13/4 C(s) + 2 CO2(g) + 7/4 CH4(g)", "electronic energy, and free energy at 200, 300 and 400 °C with each gas at 1 bar, in eV": {"rev-vdW-DF2": [-2.57, -4.21, -4.52, -4.82], "r²SCAN+rVV10": [-2.59, -4.23, -4.54, -4.84], "optB88-vdW": [-2.44, -4.08, -4.39, -4.69], "RPBE": [-2.17, -3.81, -4.12, -4.43]}, "agreement": "The functionals agree on the sign at 300 °C, where they differ by up to 0.42 eV, or 10% of its mean size."}, "H2": "none"}, "decomposition_in_the_gas": {"method": "Single points in Gaussian bases in our DFT code, on PBE0-D3(BJ) structures, for the single steps that a search with the learned potential OrbMol-v2 found likeliest. Saddles have transition-state theory's rates, and bonds that break without one a ceiling, from rejoining at every collision. The rates are for 10 Pa of the vapour in 100 Pa of N2, and are forward ones alone, so less is lost where the products rejoin. Surfaces, chains and routes of several steps aren't counted, and can be far faster. Against 5 measured rates of silanes' and aluminium alkyls' eliminations at high pressure, the rates were off by a mean factor of 18.1 in ωB97M-V, 19.8 in PBE0-D3(BJ) and 86.0 in r²SCAN-D4. As free-energy barriers, in ωB97M-V, 8 differences between them of over 0.2 eV (0.68 on average) were 29% off, and 100% had the right sign. So ωB97M-V missed our pass mark (tenfold, with differences under 50% off and 85% right in sign). No transition metal's rate was checked, nor the slowing at low pressure. These rates aren't in the simulation.", "Ir(acac)(CO)2": {"fastest_at_400_°C": "Ir(acac)(CO)2 → Ir(acac)(CO) + CO", "log10 of a ceiling on the calculated channels' forward rate per second at 200, 300 and 400 °C": {"ωB97M-V": [-11.7, -6.4, -2.7], "PBE0-D3(BJ)": [-14.8, -9.0, -5.0], "r²SCAN-D4": [-15.8, -9.8, -5.7], "ωB97M(2)": [-13.8, -8.1, -4.2], "CCSD(T)": [-12.9, -7.4, -3.6]}}, "H2": {"fastest_at_400_°C": "H2 → 2 H", "log10 of a ceiling on the calculated channels' forward rate per second at 200, 300 and 400 °C": {"ωB97M-V": [-39.8, -31.6, -25.8], "PBE0-D3(BJ)": [-38.0, -30.1, -24.5], "r²SCAN-D4": [-39.4, -31.3, -25.6], "ωB97M(2)": [-39.8, -31.6, -25.8], "CCSD(T)": [-40.2, -31.9, -26.1]}}}}, "simulated_growth": {"about": "Simulated every 25 °C. Growth is the metal's atoms a nm² in the last cycle, and counts from 0.15. It's unlimited, as in chemical vapour deposition, if it's over 30 or if a dose of the precursor by itself still deposits over a quarter as much after 200 to 1,900 s of it, on the shared steps, which lack any traps or routes that this cycle's add. That deposit may then still be changing, by tenfold or more. What one reactant deposits otherwise is named at about that share, and etching is a net loss of the metal. Such rates assume an endless supply of gas. Self-limited growth needn't be saturated, since the cycle may clear the residues that stop a reactant by itself. A window is where growth is self-limited, the metal's share of the deposit is within 9 at.% of the film's, the precursor doesn't go on depositing with its residues, and no foreign solid is named. One is named only if it's favoured at the end of every dose (in unlimited growth, of the precursor's), among the elements and the incomplete set of compounds, nearly all binary, that were calculated. The face also has to hold over one atom a nm² of each of its foreign elements, even if only in whole ligands, so a solid may be favoured within a window too. Of several, the one that gains most for each of its atoms is named, though another may be more stable. Wherever growth passed those tests as self-limited, up to five cycles were also run with the precursor's dose 100 times as long, and likewise with that of any co-reactant with Al or Zn. The precursor's part of a deposit is its metal, and that co-reactant's is all the rest. Unless that part was then under 4.5 atoms a nm², or under 7.5 times the usual growth, whole runs followed with the dose 10 and 100 times as long, and one that swings gives its mean. A rise from one length to the next is steep if each usual dose's length adds over 0.15 atoms a nm², and over a quarter of the usual growth. Growth doesn't count as self-limited where that part passes 45 atoms a nm² (80 for the precursor on a metal, with a co-reactant of Si or B, or with one of Al or Zn where the precursor alone deposits under 0.15) with or after a steep rise, even if it then levels off. Where the hundredfold dose gave under 45, but over 13.5 and over 22.5 times the usual growth, a dose 1,000 times as long was run too, which counts only if its own rise is steep. All those runs start from the clean face, which a longer dose can poison sooner, so a rise can be missed. The amounts are given up to 400 °C, and not for the further runs. All four functionals put every checked deposition from a halide, a carbonyl or RuO4 too far uphill, by about half of its enthalpy's mean size, so a lack of growth, or etching, may be false even where they agree.", "doubt": "In the model all sites are alike, and each fragment and top has the best place that was found, so on this face every site can act as the step's edge, and the terraces have no paths of their own. As the precursor lands, a ligand already lets go of much of its hold on the metal, so its binding includes that, and its first barriers aren't those of the whole molecule. Whether a search finds such a form is partly chance, and can make similar precursors' binding differ by over 2 eV. The precursor's carbon has no sink in the model's main runs, so any that stays shuts the face, and limits the growth by assumption. A lack of deposition by the precursor alone, or a window's upper end, is therefore no sign that it's stable. In the other limit, if its carbon can also become graphite with no barrier, which may be too easy, the precursor alone first goes on depositing at 200 °C in rev-vdW-DF2. Only bare C atoms and chains become graphite, so any other fragments can jam the face, and delay that by over 100 K.", "rev-vdW-DF2": {"outcomes": {"50 to 125 °C": "no growth of Ir, with solid C favoured", "150 to 175 °C": "self-limited growth, with solid C favoured", "200 to 650 °C": "self-limited growth"}, "°C": [100, 150, 200, 250, 300, 350, 400], "Ir in a cycle": [0.029, 0.57, 4.4, 4.2, 4.3, 4.7, 4.5], "Ir from the precursor alone, with no sink for its carbon": [0, 0, 0, 0.0083, 0, 0.0052, 0.01], "Ir from the precursor alone, if its residues can form solids, and its carbon graphite, with no barrier": [0, 0.021, 5.5, 8.6, 17, 120, 1000], "still_changing_in_the_last_cycle": "75 to 100 °C", "C left in broken ligands by its first dose": [11, 19, 18, 14, 11, 11, 11], "at_125_°C_where_the_cycles_give_no_growth": {"left_on_each_nm2": {"CH3C(CH)O*": 5.6, "H*": 5.5}, "most_limiting_step": "CH3C(CH)O* → CH3CO* + CH*, in the dose and purge of H2. Its barrier on the bare face is 1.00 eV. Made ten times faster both ways, it raises the growth a few cycles later from 0.023 to 0.081, the most of 16 tried that pile up no residue. Over the last 20 of 200 more cycles the mean growth is 0.11 with that haste, and 0.023 without."}}, "r²SCAN+rVV10": {"outcomes": {"50 to 150 °C": "no growth of Ir, with solid C favoured", "175 °C": "self-limited growth, with solid C favoured", "200 to 650 °C": "self-limited growth"}, "°C": [100, 150, 200, 250, 300, 350, 400], "Ir in a cycle": [0.032, 0.057, 4.0, 4.2, 4.3, 4.9, 5.8], "Ir from the precursor alone, with no sink for its carbon": [0.011, 0, 0, 0.0056, 0.016, 0.0093, 0.019], "Ir from the precursor alone, if its residues can form solids, and its carbon graphite, with no barrier": [0.012, 0, 0.024, 5.7, 9.2, 27, 180], "earlier_cycles_that_did_grow_where_the_last_doesn't,_if_ten_or_more": {"125 °C": 31}, "C left in broken ligands by its first dose": [9.6, 12, 19, 18, 14, 12, 13], "at_150_°C_where_the_cycles_give_no_growth": {"left_on_each_nm2": {"H*": 5.6, "CH3C(CH)O*": 5.0, "CHC(C)O*": 0.53, "CO*": 0.14}, "most_limiting_step": "CH3C(CH)O* → CH3CO* + CH*, in the dose and purge of H2. Its barrier on the bare face is 1.05 eV. Made ten times faster both ways, it raises the growth a few cycles later from 0.056 to 0.094, the most of 21 tried that pile up no residue. Over the last 20 of 200 more cycles the mean growth is 0.14 with that haste, and 0.05 without."}}, "optB88-vdW": {"outcomes": {"50 to 150 °C": "no growth of Ir, with solid C favoured", "175 to 200 °C": "self-limited growth, with solid C favoured", "225 to 275 °C": "self-limited growth", "300 to 650 °C": "unlimited growth, with solid C favoured"}, "°C": [100, 150, 200, 250, 300, 350, 400], "Ir in a cycle": [0, 0.093, 4.3, 4.7, 6.8, 14, 32], "Ir from the precursor alone, with no sink for its carbon": [0, 0, 0.028, 0.29, 2.6, 8.1, 25], "Ir from the precursor alone, if its residues can form solids, and its carbon graphite, with no barrier": [0, 0, 0.03, 8.1, 15, 42, 290], "atoms a nm² in a cycle with longer doses of Ir(acac)(CO)2": {"275 °C": {"times as long": [1, 10, 100], "Ir": [5.6, 12, 49]}}, "still_changing_in_the_last_cycle": "75 °C", "C left in broken ligands by its first dose": [12, 20, 19, 13, 12, 11, 11], "at_150_°C_where_the_cycles_give_no_growth": {"left_on_each_nm2": {"CH3C(CH)O*": 5.5, "H*": 5.2, "CO*": 0.12, "CH*": 0.076}, "most_limiting_step": "CH3C(CH)O* → CH3CO* + CH*, in the dose and purge of H2. Its barrier on the bare face is 1.09 eV. Made ten times faster both ways, it raises the growth a few cycles later from 0.093 to 0.92, the most of 14 tried that pile up no residue. Over the last 20 of 200 more cycles the mean growth is 1 with that haste, and 0.093 without."}}, "RPBE": {"outcomes": {"50 to 75 °C": "no growth of Ir, with solid C favoured", "100 to 650 °C": "self-limited growth"}, "°C": [100, 150, 200, 250, 300, 350, 400], "Ir in a cycle": [0.28, 2.7, 3.7, 3.9, 4.4, 4.2, 4.1], "Ir from the precursor alone, with no sink for its carbon": [0, 0, 0, 0, 0, 0, 0], "Ir from the precursor alone, if its residues can form solids, and its carbon graphite, with no barrier": [0, 0, 2.6, 7.0, 36, 780, 11000], "C left in broken ligands by its first dose": [8.7, 14, 15, 12, 11, 11, 11], "at_75_°C_where_the_cycles_give_no_growth": {"left_on_each_nm2": {"H*": 5.5, "CH3C(CH)O*": 5.0, "CO*": 0.63, "CH*": 0.089}}}, "rev-vdW-DF2, if every adsorbate crowds every other": {"50 to 100 °C": "no growth of Ir, with solid C favoured", "125 to 200 °C": "self-limited growth, with solid C favoured", "225 to 425 °C": "self-limited growth", "450 °C": "growth; the deposit rises steeply with a longer dose of Ir(acac)(CO)2, to several layers", "475 to 650 °C": "unlimited growth, with solid C favoured"}}, "one_simulated_cycle": {"about": "Cycle 3 of rev-vdW-DF2's simulation at 300 °C, on each nm². Only the largest amounts are given.", "doses": [{"dose": "Ir(acac)(CO)2", "gases_given_off_less_taken_up": {"CO(g)": 16, "H2(g)": 13, "Ir(acac)(CO)2(g)": -4.3, "CH2CO(g)": 0.89, "CH3CHO(g)": 0.44, "C2H2(g)": 0.26}, "left_after_its_purge": {"C2*": 5.2, "CHC*": 0.3, "H*": 0.22, "CH3C(CH)O*": 0.054}}, {"dose": "H2", "gases_given_off_less_taken_up": {"H2(g)": -17, "CH4(g)": 6.5, "C2H4(g)": 2.2}, "left_after_its_purge": {"CO*": 0.052}}]}, "simulated_window_up_to_400_°C": {"rev-vdW-DF2": "200 to 400 °C", "r²SCAN+rVV10": "200 to 400 °C", "optB88-vdW": "225 to 275 °C", "RPBE": "100 to 400 °C", "agreement": "All have one, and share 225 to 275 °C.", "rev-vdW-DF2, if every adsorbate crowds every other": "225 to 400 °C", "what the precursor's own deposition leaves of each window if its carbon can also become graphite with no barrier": {"rev-vdW-DF2": "none", "r²SCAN+rVV10": "200 °C", "optB88-vdW": "none", "RPBE": "100 to 175 °C"}, "caveat": "Within rev-vdW-DF2's window, a long dose of the precursor by itself favours solid C. It might go on decomposing on that solid, which the model can't show, so a real window may end far lower.", "solids_within_a_cycle": "At 300 °C rev-vdW-DF2 favours solid C after Ir(acac)(CO)2, by 1.12 eV an atom. The model keeps such atoms on top, for another dose to remove, so a real film may be less pure, or that solid.", "self-limited growth, without the window's other conditions": {"rev-vdW-DF2": "150 to 400 °C", "r²SCAN+rVV10": "175 to 400 °C", "optB88-vdW": "175 to 275 °C", "RPBE": "100 to 400 °C"}}}